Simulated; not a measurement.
{"formula": "SiO2", "space_group": "C2/c", "property": "point defect", "of": {"defect": "interstitial Li"}, "method": {"name": "r²SCAN supercell at one k-point, searched from several starting structures in PBEsol, corrected for its size, and set against HSE06's band edges", "program": "VASP 6.6.1, with our DFT code for the band edges and the permittivity, and pydefect 0.10.1 for the correction", "known_error": "This sort of defect wasn't checked systematically, but donors' levels deeper than 0.1 eV were 0.4 eV from measured ones on average, and anion vacancies' 0.6 eV; formation energies were 0.5 eV off for Schottky and Frenkel pairs, nearly all in halides, and a like calculation of neutral oxygen vacancies was 0.8 eV off."}, "notes": ["Charges from +1 to −1 were calculated, in a supercell of 72 atoms whose images lie 9.7 Å apart. There, at one mean-value k-point, away from Γ, VASP relaxed eight defect structures with PBEsol, and then, with r²SCAN, the best at each charge that the defect held. A relaxation stops, often at its first step in the second functional, once it is predicted to gain under 4 meV more in the first or 8 meV in the second, and that gain is counted. One that runs out of steps may have up to 50 meV left. The size correction (after Kumagai and Oba) uses a static permittivity of 4.2 to 4.6 by axis.", "Only its likeliest places were calculated, so a lower one may have been missed. Only the nearest neighbours are listed, so longer bonds may be left out. HSE06 often makes so wide a gap too narrow, by a few tenths of an eV or, in the widest, by over 2 eV, so levels may lie further from one edge or both than is given, and one just inside the true gap may be missed. The edges' error also passes into the formation energies of charged states, and of those with a shallow or localised carrier.", "The remaining notes are on the crystal's structure and ground state.", "The gap in r²SCAN is typically 20 to 30% too narrow, by our tests."], "caution": "Some of these results are doubtful; see the notes after them.", "values": {"host_band_gap_eV": 7.77, "stable_charges": [1, 0], "further_charges_may_be_stable": true, "transition_levels": [{"charges": "+1/0", "above_valence_band_eV": 6.32, "below_conduction_band_eV": 1.46, "kind": "electron localised at the defect"}], "formation_energy_with_fermi_level_at_valence_band_top_eV": {"+1": -4.35, "0": 1.96}, "formation_energy_with_fermi_level_in_mid_gap_eV": -0.47, "growth_for_these_energies": {"favours_the_defect": "most", "chemical_potentials_from_elements_at_0_K_eV": {"Li": -1.43}, "in_equilibrium_with": ["elemental Si", "solid Li₂Si₂O₅ from the Materials Project"]}, "unpaired_electrons": {"+1": 0, "0": 1}, "capture_of_a_carrier": {"charge_before": 0, "captures": "hole", "zero_phonon_line_eV": 6.32, "relaxation_energy_eV": 3.05, "mean_phonon_energy_meV": 69, "huang_rhys_factor": 44.5, "classical_barrier_to_nonradiative_capture_eV": 0.88, "emission_peak_if_radiative_eV": 3.27, "emission_width_at_300_K_eV": 1.15}}, "structure": {"cell": {"a": 13.786, "b": 4.867, "c": 8.708, "beta": 128.84}, "sites": [["Si", "4e", 0, 0.0317, 0.25], ["Si", "8f", 0.1666, 0.2518, 0.1533], ["O", "8f", 0.0638, 0.2249, 0.1853], ["O", "8f", 0.1059, 0.1607, 0.9315], ["O", "8f", 0.2121, 0.4331, 0.6867]], "relaxed_in": "r²SCAN", "starting_structure": "a measured one from the Crystallography Open Database"}, "ground_state": {"method": "r²SCAN", "program": "our DFT code", "energy_above_hull_meV_per_atom": 0, "magnetic_order": "none"}, "notes_on_the_results": {"notes": ["Aligned by the mean electrostatic potential, HSE06's valence-band top lies 0.88 eV below r²SCAN's, and its conduction-band bottom 0.30 eV above r²SCAN's, whose gap is 6.60 eV with the supercell's settings. Unless it is said below, a deep level stays put while those edges move, so its depth changes by that edge's shift.", "At the level (+1/0) the electron is localised on and around one Si (one with 4 O neighbours). Its energy is taken from the orbital that it fills, in the distorted cell with that orbital empty, since r²SCAN would spread it out, and moves with the conduction-band bottom from r²SCAN to HSE06. It isn't known whether the defect can turn negative, since no starting structure put a second electron into the first one's distortion.", "At a charge of +1, it has 4 O at 1.95 Å. At a charge of 0 the defect has the localised electron. 38% of its orbital is on one Si, with 51% in all on three O nearby. The Si's 4 bonds to O, of 1.60 to 1.64 Å, lengthen by between 0.05 and 0.17 Å. At one O, the angle between its two bonds closes from 144° to 120°.", "From its element at 0 K, whatever else that would form, it costs 1.43 eV less.", "At a charge of 0 the defect can capture a hole from the valence-band top, which frees 6.32 eV. The atoms then move, by 4.2 amu^½ Å in mass-weighted distance, and give 3.05 eV to phonons, so the emission peaks at 3.27 eV. Of that relaxation, 0.37 eV is the correction for the cell's size, mostly for the ions' polarisation beyond it. The motion and its forces are only those within the cell. By the forces that set off that motion, the phonons' mean energy is 69 meV, and so the Huang–Rhys factor is 44. That makes the band 1.08 eV wide at half its height in the cold, and 1.15 eV at 300 K. The two states' parabolas cross 0.88 eV up, which is the classical barrier to capture without light. Any error in HSE06's gap passes into these energies. Stiff modes rule the phonons' mean energy, so the Huang–Rhys factor is a lower bound. The hole is taken from its band's edge, though by this method it first traps itself in this crystal, by 0.71 eV, which would lower the zero-phonon line by as much. In our tests in GaN, this method's emission peaks were 0.15 to 0.9 eV too low.", "By this method an electron also traps itself in the perfect crystal, by perhaps 0.16 eV, so no more than the rest of its depth binds it to the defect.", "O₂ is taken as no richer than at 1000 K and 1 bar, and all else is at 0 K. With the Fermi level less than 4.35 eV above the valence-band top its energy is below zero, so it would form until it had pushed the Fermi level back.", "Another form of this crystal is 2 meV per atom lower, so this one may be unstable to a distortion that this supercell can't hold."]}, "run_times": {"this_property": ["Our DFT code, r²SCAN single point (18 atoms, 45 k-points): 8 s on 4 vCPUs (AMD EPYC).", "Our DFT code, HSE06 single point with band energies (18 atoms, 30 k-points, bands at 1 k-point): 49 s on 16 vCPUs (AMD EPYC).", "Our DFT code, r²SCAN single point with band energies (18 atoms, 108 k-points, bands at 4 k-points): 11 s on 4 vCPUs (AMD EPYC).", "Our DFT code, r²SCAN DFPT Γ-point phonons, permittivity and Born charges with their ground state (18 atoms, 45 k-points, further k-points of its own for the field's response): 22 s on 16 vCPUs (AMD EPYC).", "pydefect, finite-size charge corrections, 15 runs: 2 to 4 s each on 4 vCPUs (Intel Xeon), summing to 36 s.", "Its runs, timed or not, include those on the perfect crystal, and any on an element, but not those behind its hull of competing phases."]}}